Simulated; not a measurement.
{"formula": "Rb2Ca(SeO3)2", "space_group": "R-3m", "property": "band gap", "method": {"name": "HSE06, without phonons or spin–orbit coupling, but for the values that name the coupling", "program": "dft", "known_error": "In our tests on crystals other than halides to which it gave 4 to 6 eV, HSE06 missed 14 measured band gaps by 0.4 eV on average, nearly always too narrow, and 28 edges of absorption by as much, either way."}, "notes": ["HSE06's band edges were sought on its k-mesh, at points where the ground state's bands lie at or near their edges, and where its own levels pointed to a narrower gap. So a place that symmetry doesn't fix is usually taken from those bands, and is only rough.", "Coordinates of k are in the reciprocal axes of the conventional cell."], "values": {"band_gap_eV": 5.88, "gap_type": "indirect", "valence_top_at": "zone-boundary point k = (0, 0.5, 1)", "conduction_bottom_at": "near k = (0.3, 0.3, 0)", "least_direct_gap_eV": 5.95, "least_direct_gap_at": "near k = (0.34, 0.35, 0.01)", "band_gap_with_spin_orbit_eV": 5.88}, "structure": {"cell": {"a": 5.831, "c": 19.765}, "sites": [["Rb", "6c", 0, 0, 0.1972], ["Ca", "3a", 0, 0, 0], ["Se", "6c", 0, 0, 0.3746], ["O", "18h", 0.1532, 0.8468, 0.59]], "relaxed_in": "r²SCAN", "starting_structure": "a calculated one, made by putting other elements into a structure from the Materials Project or the Crystallography Open Database and relaxing it with the learned potential PET-OMat"}, "ground_state": {"method": "r²SCAN", "program": "dft", "energy_above_hull_meV_per_atom": 0, "band_gap_eV": 4.93, "magnetic_order": "none"}, "notes_on_the_results": {"notes": ["Spin–orbit coupling doesn't change the gap in r²SCAN on this structure, and so is taken not to change HSE06's."]}, "run_times": {"this_property": ["HSE06 single point with band energies (11 atoms, 25 k-points, bands at 5 k-points): 7 s on 16 vCPUs (AMD EPYC).", "r²SCAN+SOC single point with band energies (11 atoms, 4×4×4 k-mesh, with a search for the band edges over many further k-points): 6 s on 16 vCPUs (AMD EPYC).", "Together these used 3.5 vCPU-minutes.", "Of these, the runs added for a study of the band edges with spin–orbit coupling (methods run: r²SCAN+SOC) used 96 vCPU-seconds.", "A calculation may also rest on runs that weren't added for it."]}}